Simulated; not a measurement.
{"formula": "BaNb2O3(PO4)2", "space_group": "R-3m", "property": "band gap", "method": {"name": "HSE06, without phonons or spin–orbit coupling, but for the values that name the coupling", "program": "dft", "known_error": "In our tests on 25 oxides of early transition metals to which it gave 2 to 4 eV, HSE06 missed the measured gap, mostly an edge of absorption, by 0.4 eV on average, and was usually too wide."}, "structure": {"cell": {"a": 5.296, "c": 29.096}, "sites": [["Ba", "3a", 0, 0, 0], ["Nb", "6c", 0, 0, 0.129], ["P", "6c", 0, 0, 0.3994], ["O", "6c", 0, 0, 0.3477], ["O", "9d", 0.5, 0, 0.5], ["O", "18h", 0.1585, 0.8415, 0.582]], "relaxed_in": "r²SCAN", "starting_structure": "a calculated one, made by putting other elements into a structure from the Materials Project or the Crystallography Open Database and relaxing it with the learned potential PET-OMat"}, "values": {"band_gap_eV": 3.51, "gap_type": "direct", "valence_top_at": "Γ", "conduction_bottom_at": "Γ", "least_direct_gap_eV": 3.51, "band_gap_with_spin_orbit_eV": 3.49}, "measured": ["Measured: band gap 3.55 eV (powder, UV/Vis spectroscopy)."], "ground_state": {"method": "r²SCAN", "program": "dft", "energy_above_hull_meV_per_atom": 4, "band_gap_eV": 2.51, "magnetic_order": "none"}, "notes_on_the_results": {"notes": ["The gap with spin–orbit coupling is HSE06's, less the 0.02 eV that the coupling takes from the gap in r²SCAN on this structure."]}, "run_times": {"this_property": ["HSE06 single point with band energies (16 atoms, 49 k-points, bands at 3 k-points): 23 s on 16 vCPUs (AMD EPYC).", "r²SCAN+SOC single point with band energies (16 atoms, 49 k-points, with a search for the band edges over many further k-points): 11 s on 16 vCPUs (AMD EPYC).", "Together these used 9.1 vCPU-minutes.", "Of these, the runs added for a study of the band edges with spin–orbit coupling (methods run: r²SCAN+SOC) used 2.9 vCPU-minutes.", "A calculation may also rest on runs that weren't added for it."]}}